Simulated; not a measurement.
{"defect": "a dangling bond on Ge, backed by three Ge", "passivant": "SH", "place": "0.6 Å into the Ge from interface 2, the lower (001) face of Ge under HfO₂", "stack": "HfO₂ on Ge(001)", "series": ["one dangling bond's passivants (at H107, a dangling bond on Ge, backed by three Ge) in a stack of HfO₂ on Ge(001), by the passivant", "SH on the dangling bonds in a stack of HfO₂ on Ge(001)"], "model": "The clean cell has 215 atoms and is 11.4 × 11.4 Å in the plane. It repeats 15 Å of Ge and 13 Å of amorphous HfO₂, with no vacuum. The cell is a periodic stack of 15 Å of Ge(001), at its own r²SCAN lattice in the plane, and 13 Å of amorphous HfO₂, of about 10.0 g/cm³. The channel's two faces have 24 Ge–O and 4 Ge–H bonds, and 2 Ge–Ge between their own atoms. The film has just enough oxygen to close every shell. The learned potentials NEP89 and PET-MAD melted the film and cooled it over about 160 ps, with restraints that kept the faces' chosen bonds, the layers and a small dipole, and kept it from crystallising. It was chosen from several such quenches for a clean gap and a weak field in the channel, in r²SCAN. r²SCAN made and undid 12 defects in it, to let it settle, and relaxed its atoms and its period. A real interface has many local structures, and this is only one model.", "method": "Plane-wave PAW DFT in our DFT code, with waves that fade out about a cutoff of 510 eV and end at 561, the one k-point (¼, ¼, ¼) and 0.01 eV of Gaussian smearing. The meta-GGA r²SCAN and the screened hybrid HSE06 each relaxed all the atoms, at a fixed lattice. The learned potential PET-MAD, which knows no charge, relaxed 8 starts of the bare defect and 54 with the passivant, and proposed their forms. Rough neutral single points, and then the relaxed states' orbitals, suggested which charges could be stable with the Fermi level between about -1.6 and 2.5 eV on HSE06's scale below. No charge past ±4 was tried, nor past ±2 in a cell that differs from the clean one only by an O atom or an added H. r²SCAN relaxed the likeliest forms, and any that were built by rule, with the charge +1, 0 or −1 when bare and 0 with the passivant. In each charge that the passivated one held, it also relaxed any new form among the lowest two that another learned potential found from those forms and 32 or more distortions. For the passivated defect that search had two rounds, whose starts and forms are counted together, repeats included. The second had more and other distortions, and handed up to twice as many forms to r²SCAN. HSE06 relaxed the lowest of them, and further starts. Each charge's lowest state was then solved again with a free spin and a search for lower electronic states. A charge counts only if it stays at the defect, and its periodic images are removed by this study's own solution of Komsa and Pasquarello's model for layered dielectrics. The single points are only of the charges that HSE06 holds. So small a cell can't show a shallow level. A layer's band edges are calculated apart, in the same functional on a k-mesh, and lined up by the potential at its inner atoms. They are the bulk material's, and lack a thin layer's confinement, though a monolayer's are those of the lone sheet. A crystal's have r²SCAN's shift from spin–orbit coupling, which nothing else has, and a glass's lie in the tails of its bands. No energy has vibrations or temperature.", "known_errors": "Against 10 measured activation energies of H₂'s reaction with dangling bonds and of the H's loss, with zero-point terms, HSE06 was 0.35 eV off on average (16% of their size). That missed our marks, but beat predicting no change between like cases. The others' mean misses were: HISS 0.36 eV (17%), r²SCAN 0.39 eV (18%). At the Si and Ge of a channel, its barriers counted from H₂ in the gas were on average 0.33 eV too low (21%), and its energies to free an H atom 0.48 eV too high (18%). Some of the measured barriers count from H₂ dissolved in the oxide, which could move that first error by 0.1 eV (6%) either way. Those are all in Si, SiGe, SiC or SiO₂, and no other material's, passivant's or step's energy was checked. r²SCAN's anharmonic X–H stretches were on average 2.6% from 12 measured ones, some of them on free surfaces. That failed our check, as it did no better between like cases than predicting no change. Against 10 measured levels of dangling bonds at Si and SiC under SiO₂, HSE06 was 0.58 eV off on average (28% of the gap). That failed our check, as it did no better between like cases than predicting no change. On Si its +1/0 levels were on average 0.31 eV too low (28%), and its 0/−1 levels 0.13 eV too high (12%). On SiC those of a C adatom over a second-layer C, which may not be the measured centre, were 2.01 eV too high (62%). Against 46 measured levels of main-group defects in bulk crystals, placed in the middle of such stacks' channels, HSE06 gave a value for 43, and was 0.13 eV off on average (7% of the gap). That missed our marks, but beat predicting no change between like cases. Against 24 measured levels of transition metals placed likewise, HSE06 was 0.18 eV off on average (13% of the gap). That passed our check. Against 9 measured levels in insulators, which are less surely assigned, HSE06 gave a value for 7, and was 0.54 eV off on average (8% of the insulator's calculated gap), mostly too low. That missed our marks, but beat predicting no change between like cases. Against 36 measured valence offsets at insulators, HSE06 was 0.73 eV off on average (36% of their size), mostly too low. That missed our marks, but beat predicting no change between like cases. HSE06's isotropic hyperfine couplings were a median of 22% from 9 measured ones. That missed our marks, but beat predicting no change between like cases. This stack's HSE06 barrier for holes from Ge into amorphous HfO₂, as a mean over its interfaces, is 0.86 eV (32%) under the median of 6 laboratories' measurements, which span 0.6 eV. This stack's HSE06 barrier for electrons from Ge into amorphous HfO₂, as a mean over its interfaces, is 1.05 eV (53%) over the median of 3 laboratories' measurements. A 4×4 k-mesh moved r²SCAN's formation energies of seven defects by up to 0.03 eV (about 1%) in a stack on Si that is 12 Å wide, and a Si vacancy's by 0.18 eV (about 5%) in one of 11 Å. The search for forms had one round unless the method says two, and it can miss a lower one, above all in a glass. After one round, a harder search put some charge over 0.1 eV lower in r²SCAN in 18 of 70 random defects, by 0.55 eV on average (19% of those formation energies) and up to 1.3. After two, a third round did so in 8 of 50 others, by 0.47 eV on average (23% of those formation energies) and up to 1.0. A state with fewer than two unpaired electrons had our DFT code's light search for lower electronic states, and its standard one lowered none of 180 such states. In 139 defects, VASP's r²SCAN levels on the same structures differed by 0.02 eV on average (0.8% of the first layer's HSE06 gap). In 73 cases drawn at random, a wider search from another seed found a passivated form over 0.1 eV lower in r²SCAN for 21, by up to 3.44 eV (74% of its binding energy). In 69 cases, VASP's r²SCAN binding energy on the same structures differed by 0.03 eV on average (0.5%).", "notes": ["The stack was built round an H atom at this site, so a larger passivant may have less room than one that was there as the insulator grew.", "In each charge the search preferred forms in which the passivant stays as a cap on that atom. One with other bonds can be lower.", "In HSE06 the passivant isn't only a cap, as it also bonds to other atoms: in charge 0, Hf199. Such a charge's energies aren't those of one bond.", "Bare: At a level outside the gap of Ge, one of the two charges would in time give its carrier to those bands. It stays at the defect here, since this thin cell's gap is wider or its own atoms hold it.", "With the passivant: In r²SCAN charge 0 lies 0.59 eV lower, by its relaxation alone, once the defect has moved to a site nearby, which isn't counted here.", "With the passivant: No other charge was run, as no form had an orbital at the defect that could take one in that range. This cell can't show a shallow level.", "With the passivant: The defect may have further levels in its own layer's wider gap, since a charge whose orbital lies in the bands of Ge can't be kept on it here.", "With the passivant: In charge 0 it lies 0.6 Å into the amorphous HfO₂ from interface 2, the lower (001) face of Ge under HfO₂."], "conventions": "Edges, levels and orbitals count from each functional's own valence edge of Ge, where that layer comes nearest to the bare defect. A built-in field makes that edge vary with depth, which moves any energy that changes the charge. A binding energy is what it takes to remove the passivant, and a reaction energy is negative where passivation gives energy off. A solid element has its r²SCAN structure, a dense k-mesh, and no spin unless it's Cr, Mn, Fe, Co or Ni. An energy at an edge or at mid-gap has the Fermi level there in Ge, and each defect in its lowest held charge. Atoms keep their numbers in the clean stack, added ones follow those, and z runs across the layers. Each near atom is at its periodic image nearest the defect, so a bond may cross the cell's edge. An IAO charge is an atom's charge in our DFT code's intrinsic atomic orbitals.", "band_edges_eV": {"HSE06": {"Ge": {"valence": 0.0, "conduction": 0.67}, "amorphous HfO₂": {"valence": -1.79, "conduction": 3.76}}, "HISS": {"Ge": {"valence": 0.0, "conduction": 0.93}, "amorphous HfO₂": {"valence": -2.1, "conduction": 4.25}}, "TASK": {"Ge": {"valence": 0.0, "conduction": 0.73}, "amorphous HfO₂": {"valence": -1.37, "conduction": 3.95}}, "r²SCAN": {"Ge": {"valence": 0.0, "conduction": 0.26}, "amorphous HfO₂": {"valence": -1.26, "conduction": 3.18}}, "G₀W₀ from HSE06, in the bulk crystal, on HSE06's scale, with no like correction to the defect's levels": {"known_error": "G₀W₀'s edges aren't shown to be better than the hybrids'.", "Ge": {"valence": -0.51, "conduction": 0.27}}}, "binding_energy_eV": {"against a free SH radical": {"with both in charge 0": {"HSE06": 3.09, "HISS": 3.24, "r²SCAN": 3.27}, "at the valence edge": {"HSE06": 3.05, "HISS": 3.24, "r²SCAN": 3.03}, "at mid-gap": {"HSE06": 2.72, "HISS": 3.03, "r²SCAN": 2.9}, "at the conduction edge": {"HSE06": 2.39, "HISS": 2.56, "r²SCAN": 2.77}}}, "reaction_energy_at_mid-gap_eV": {"exchanging atoms with orthorhombic S₈ and H₂ molecules": {"HSE06": -1.37, "HISS": -1.79, "r²SCAN": -1.46}, "from H₂S, giving off 1/2 H₂": {"HSE06": -0.95, "HISS": -1.29, "r²SCAN": -1.18}}, "effect on the gap of Ge": {"bare, it has the charge −1 across the gap, as a fixed charge or an ionised acceptor; with the passivant, it is neutral across the gap": ["HSE06", "r²SCAN"], "bare, it has a deep level in the gap; with the passivant, it is neutral across the gap": ["HISS"]}, "lowest_held_charges_as_the_Fermi_level_rises_through_that_gap": {"bare": {"HSE06": ["−1"], "HISS": ["0", "−1"], "TASK": ["−1"], "r²SCAN": ["−1"]}, "passivated": {"HSE06": ["0"], "HISS": ["0"], "r²SCAN": ["0"]}}, "charge_transition_levels_eV": {"bare": {"+1/0": {"HSE06": -0.29, "HISS": -0.16, "TASK": -0.54, "r²SCAN": -0.5}, "0/−1": {"HSE06": -0.04, "HISS": 0.25, "TASK": -0.16, "r²SCAN": -0.24}}, "passivated": "No deep level was found."}, "agreement_of_the_functionals": {"spread_of_the_binding_energy_at_mid-gap": "0.31 eV, or 11% of HSE06's binding energy", "all_give_the_reaction_with_the_elements_one_sign": true, "all_give_one_effect_on_the_gap": false}, "bare_at_mid-gap_in_HSE06": [{"charge": "−1", "net_spin_moment_mu_B": 0, "atoms": [{"atom": "Ge5", "bonds_angstrom": {"Ge10": 2.511, "Ge13": 2.515, "Ge4": 2.609}, "bond_angles_degrees": [90.8, 93.7, 94.9], "iao_charge": -0.16, "iao_charge_in_the_clean_stack": 0.05}], "largest_move_of_a_host_atom_angstrom": {"within 5 Å": 0.51, "beyond": 0.06}, "included_correction_for_periodic_images_eV": 0.04}], "passivated_in_HSE06": [{"charge": "0", "net_spin_moment_mu_B": 0, "atoms": [{"atom": "S216", "bonds_angstrom": {"H217": 1.349, "Ge5": 2.277, "Hf199": 3.033}, "bond_angles_degrees": [97.5, 101.9, 120.2], "iao_charge": -0.17}, {"atom": "H217", "bonds_angstrom": {"S216": 1.349}, "iao_charge": 0.16}, {"atom": "Ge5", "bonds_angstrom": {"S216": 2.277, "Ge10": 2.433, "Ge13": 2.449, "Ge4": 2.538}, "bond_angles_degrees": [106.0, 107.6, 108.6, 109.8, 110.0, 114.6], "iao_charge": 0.14, "iao_charge_in_the_clean_stack": 0.05}, {"atom": "O93", "bonds_angstrom": {"Ge82": 1.708, "Hf214": 2.072}, "bond_angles_degrees": [143.1], "iao_charge": -0.8, "iao_charge_in_the_clean_stack": -0.8}, {"atom": "Hf137", "bonds_angstrom": {"O167": 2.008, "O172": 2.017, "O115": 2.026, "O211": 2.057, "O186": 2.112, "O89": 2.532}, "iao_charge": 1.53, "iao_charge_in_the_clean_stack": 1.56}, {"atom": "O102", "bonds_angstrom": {"Ge1": 1.791, "Ge2": 1.792}, "bond_angles_degrees": [136.7], "iao_charge": -0.82, "iao_charge_in_the_clean_stack": -0.81}, {"atom": "Hf162", "bonds_angstrom": {"O206": 2.045, "O213": 2.072, "O173": 2.078, "O103": 2.139, "O155": 2.192, "O178": 2.346}, "iao_charge": 1.61, "iao_charge_in_the_clean_stack": 1.59}, {"atom": "Hf153", "bonds_angstrom": {"O192": 1.983, "O156": 2.063, "O178": 2.142, "O125": 2.192, "O173": 2.271, "O121": 2.402, "O204": 2.476, "O158": 2.561}, "iao_charge": 1.56, "iao_charge_in_the_clean_stack": 1.56}], "new_bonds_angstrom": {"Ge5–S216": 2.28, "O103–Hf199": 2.5, "Hf119–O148": 2.41, "O121–Hf153": 2.4, "Hf131–O198": 2.25, "Hf162–O178": 2.35, "Hf166–O173": 2.43, "Hf199–S216": 3.03, "S216–H217": 1.35}, "broken_bonds_angstrom": {"O93–Hf137": 3.34, "O102–Hf162": 2.94, "Hf153–O198": 3.17, "O176–Hf199": 2.85}, "largest_move_of_a_host_atom_angstrom": {"within 5 Å": 0.94, "beyond": 0.64}, "included_correction_for_periodic_images_eV": 0.0, "near_atoms_angstrom": {"S216": [0.32, 0.27, -0.71], "H217": [0.07, -1.05, -0.67], "Ge5": [-0.4, 0.78, 1.39], "Ge10": [-1.29, -1.11, 2.63], "Ge13": [1.47, 1.64, 2.72], "O206": [-2.59, -0.66, -2.3], "Hf199": [3.28, 0.33, -1.37], "O108": [3.23, -1.55, -0.18], "O121": [2.16, -0.45, -2.83], "Ge4": [-2.2, 2.56, 1.28], "O141": [-0.34, -2.71, -2.44], "O111": [-0.57, 2.8, -2.4], "Hf129": [-1.65, 1.24, -3.14], "O110": [3.28, 2.14, -0.17], "O104": [-2.01, -3.37, 0.12], "O106": [-2.76, 2.78, -0.33], "Ge2": [-2.83, -2.43, 1.3], "O176": [1.99, 2.63, -2.45], "O102": [-3.93, -1.21, 0.57], "Hf123": [1.41, -2.29, -3.45], "O155": [-3.72, 1.64, -2.56], "Ge18": [-2.71, 0.25, 4.1], "Hf162": [-4.6, -0.33, -2.15], "Ge23": [0.15, 3.15, 4.12], "O178": [4.52, -1.01, -2.39], "O158": [4.32, 1.46, -2.61], "Ge1": [-5.15, -0.04, 1.16], "O103": [5.61, 0.3, -0.46], "O213": [-4.89, -2.37, -1.98], "O156": [2.77, 1.11, -5.11], "Hf153": [4.0, -0.38, -4.37], "O192": [2.99, -2.03, -4.82], "O173": [-5.12, 0.0, -4.14], "O204": [5.47, -2.33, -4.78], "O167": [-2.55, -0.9, -7.23], "O125": [4.64, -0.6, -6.46], "Hf137": [-3.04, -0.74, -9.17], "O211": [-3.08, 1.31, -9.24], "O115": [-4.94, -0.69, -8.47], "O186": [-1.12, -1.38, -9.8], "Hf214": [-1.38, 2.51, -9.79], "O172": [-3.32, -2.71, -9.54], "O93": [-1.58, 1.24, -11.42], "O89": [-3.8, -0.58, -11.58], "Ge82": [-2.73, 0.6, -12.52]}}], "hydrogen's_vibrations_in_r²SCAN": {"charge": "0", "stretches_with_only_that_bond's_atoms_moving_per_cm": [{"bond": "S216–H217", "length_angstrom": 1.353, "with_H": {"harmonic": 2580, "anharmonic_fundamental": 2472}, "with_D": {"harmonic": 1853, "anharmonic_fundamental": 1797}}]}, "higher_forms_with_the_passivant": {"charge 0": {"r²SCAN": [{"eV_higher": 0.51, "net_spin_moment_mu_B": 0, "new_bonds_angstrom": {"Ge5–S216": 2.2, "Hf199–S216": 2.8, "S216–H217": 1.37}}]}}, "run_times": ["r²SCAN relaxation in our DFT code, 8 runs (214 to 215 atoms): 202 to 839 s each on 16 vCPUs (AMD EPYC, Intel Xeon).", "search of the defect's forms with the learned potential PET-MAD, 3 runs (214 to 216 atoms): 139 to 296 s each on 16 vCPUs (AMD EPYC).", "r²SCAN single point with a search for lower states in our DFT code, 4 runs (214 to 215 atoms): 178 to 524 s each on 32 vCPUs (AMD EPYC, Intel Xeon).", "r²SCAN rough single points on the proposed forms in our DFT code, 3 runs (214 to 216 atoms): 74 to 279 s each on 16 vCPUs (AMD EPYC, AMD EPYC 9755, Intel Xeon 6975P-C).", "HSE06 relaxation in our DFT code (215 atoms): 27 s on one H200.", "HSE06 single point with a search for lower states in our DFT code, 4 runs (214 to 215 atoms): 62 to 68 s each on one H200.", "HSE06 relaxation in our DFT code, 3 runs (214 atoms): 314 to 709 s each on 32 vCPUs (AMD EPYC).", "HISS single point with a search for lower states in our DFT code, 4 runs (214 to 215 atoms): 72 to 97 s each on one H200.", "TASK single point with a search for lower states in our DFT code, 4 runs (214 to 215 atoms): 187 to 402 s each on 32 vCPUs (AMD EPYC, Intel Xeon).", "r²SCAN relaxation in our DFT code, 8 runs (215 to 216 atoms): 15 to 23 s each on one H100.", "relaxations with a learned potential, and not DFT, 2 runs (216 atoms): 8 to 14 s each on one shared H100.", "r²SCAN single point with a search for lower states in our DFT code (216 atoms): 19 s on one H100.", "HSE06 relaxation in our DFT code (216 atoms): 23 s on one H100.", "HSE06 single point with a search for lower states in our DFT code (216 atoms): 68 s on one H100.", "HISS single point with a search for lower states in our DFT code (216 atoms): 86 s on one H100.", "r²SCAN displacements of hydrogen in our DFT code (216 atoms): 821 s on 16 vCPUs (AMD EPYC 9755)."]}